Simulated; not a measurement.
{"formula": "LaCuMgSe3", "space_group": "P2_1/m", "property": "surface energy and band edges", "of": {"face": "(1 0 0)", "termination": "Se, with Mg at 0.72 Å beneath it as cut"}, "method": {"name": "r²SCAN on a slab, with HSE06 for the band edges that are marked so", "program": "dft", "known_error": "In our tests on ten faces, ionisation energies were on average 0.4 eV off in HSE06 and 0.8 in r²SCAN, and up to 1.1 and 1.7 too low (MgO), and seven faces' affinities 0.3 and 0.4 eV off on average, and up to 0.9 and 1.2; the surface energy is untested."}, "notes": ["The cut breaks 11.4 Mg–Se (2.74 Å) bonds per nm², for the two new faces together.", "The slab is bare and stoichiometric. A learned potential (PET-OMat) chose its cut and starting positions, from which r²SCAN relaxed it, with its middle held. A reconstruction may have been missed.", "The remaining notes are on the crystal's structure and ground state.", "r²SCAN puts Cu's and Ag's filled d levels too high, so such a compound's gap is typically 0.6 to 1.1 eV too narrow, and can close."], "values": {"surface_energy_J_per_m2": 0.48, "ionisation_energy_eV": 5.44, "electron_affinity_eV": 4.43, "ionisation_energy_hse06_eV": 5.91, "electron_affinity_hse06_eV": 4.38, "gap_at_face_eV": 1.0, "tensile_surface_stress_averaged_over_directions_N_per_m": 0.1, "outer_atoms_move_out_from_slab_middle_A": {"Se": -0.01}}, "structure": {"cell": {"a": 8.068, "b": 4.011, "c": 8.76, "beta": 103.18}, "sites": [["La", "2e", 0.1872, 0.25, 0.2431], ["Cu", "2e", 0.0754, 0.25, 0.577], ["Mg", "2e", 0.6607, 0.25, 0.1537], ["Se", "2e", 0.1022, 0.25, 0.8629], ["Se", "2e", 0.5688, 0.25, 0.8414], ["Se", "2e", 0.7611, 0.25, 0.478]], "relaxed_in": "r²SCAN", "starting_structure": "a calculated one from the Alexandria database", "slab": {"atoms": 36, "thickness_A": 23.6, "surface_cell": {"a": 4.01, "b": 8.76, "gamma": 90.0}}}, "ground_state": {"method": "r²SCAN", "program": "dft", "energy_above_hull_meV_per_atom": 12, "magnetic_order": "none"}, "run_times": {"this_property": ["The learned potential PET-OMat, first guess at the structure, which DFT may not use (12 atoms): 8 s on 4 vCPUs (Intel Xeon).", "The learned potential PET-OMat, screening and relaxations of candidate slabs, 3 runs (at most 128 atoms): from 28 s (1 face) to 2.5 min (13 faces) on 16 vCPUs (Intel Xeon), summing to 3.7 min.", "r²SCAN relaxation in a fixed cell, 6 runs (8 k-points, cell with vacuum): from 13 s (24 atoms, 4 steps) to 47 s (36 atoms, 8 steps) on 16 vCPUs (AMD EPYC), summing to 2.8 min.", "r²SCAN single point, 10 runs: from 14 s (12 atoms, 45 k-points) to 36 s (24 atoms, 15 k-points, cell with vacuum) on 4 vCPUs (AMD EPYC), summing to 4.2 min.", "r²SCAN single point, 3 runs (36 atoms, cell with vacuum): from 13 s (15 k-points) to 20 s (21 k-points) on 16 vCPUs (AMD EPYC), summing to 51 s.", "r²SCAN single point with band energies, 3 runs (36 atoms, cell with vacuum): from 32 s to 44 s (both of those: 15 k-points, bands at 26 k-points) on 16 vCPUs (AMD EPYC), summing to 1.9 min.", "r²SCAN single point with band energies, 2 runs (12 atoms, bands at 1 k-point): 12 s (30 k-points) and 17 s (70 k-points) on 4 vCPUs (AMD EPYC).", "HSE06 single point, 4 runs: from 28 s (12 atoms, 70 k-points) to 83 s (24 atoms, 8 k-points, cell with vacuum) on 16 vCPUs, summing to 3.0 min.", "Together these used 3.6 vCPU-hours.", "These runs were for 3 cuts of its faces together."]}}